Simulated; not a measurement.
{"formula": "La2Zn6Ge3", "space_group": "P-62m", "property": "Seebeck coefficient against doping and temperature", "of": {"carriers": "holes"}, "method": {"name": "Boltzmann equation at a constant relaxation time, on HSE06's bands with spin–orbit coupling, as our own script fitted them to its levels and r²SCAN's", "program": "The DFT code and BoltzTraP2 26.3.1", "known_error": "In our tests on five undoped semimetals at 300 K, it had the wrong sign in two, and missed the measured coefficients by 8 to 79 μV/K, while it gave another, Fe₂VAl, a false gap of about 1 eV. In later tests with the DFT code on ScAs and WSi₂, whose bands overlap by over 1 eV, it had the right signs, and missed their small coefficients by up to 7 μV/K. Our only test on a doped crystal whose bands overlap by over 0.1 eV in r²SCAN was Cu₃SbSe₄, which is really a semiconductor, and there it missed measured coefficients by up to 370 μV/K."}, "notes": ["BoltzTraP2 interpolated the bands from 647 k-points that symmetry leaves distinct, and misses further points near the edges by about 3 meV.", "Each mass is that of one parabolic band with as many holes and the same conductivity or Seebeck coefficient. Those are of the holes alone, and count the undoped crystal's own among them.", "The values without an axis are for grains of all orientations side by side.", "While one sign of carrier conducts, the coefficient depends on how the relaxation time changes with energy, and not on its length. The second set of values has scattering in proportion to the density of states, which in doped crystals missed measurements by more, nearly always falling short, and sometimes had the wrong sign. Among undoped semimetals it had the measured sign in CoSi, NbP, NbAs, TaAs and ScAs, but on r²SCAN's bands not in Fe₂VAl.", "Doping only moves the Fermi level in the static crystal's bands, which is crude at 10²¹ per cm³. Phonon drag and polarons are left out, and whether the crystal can be so doped or so heated isn't calculated."], "caution": "Some of these results are doubtful; see the notes after them.", "values": {"net_doping_per_cm3": [1e+18, 1e+19, 1e+20, 1e+21], "seebeck_coefficient_microvolt_per_K": {"300 K": [-35, -34, -31, 38], "600 K": [-44, -43, -36, 60], "900 K": [-35, -34, -25, 66]}, "seebeck_coefficient_with_scattering_by_density_of_states_microvolt_per_K": {"300 K": [11, 12, 20, 2], "600 K": [12, 12, 17, 4], "900 K": [10, 10, 12, 12]}, "seebeck_coefficient_by_axis_microvolt_per_K": {"a": {"300 K": [-37, -37, -34, 44], "600 K": [-46, -45, -39, 70], "900 K": [-34, -33, -24, 77]}, "c": {"300 K": [-31, -31, -26, 30], "600 K": [-41, -40, -31, 47], "900 K": [-37, -36, -26, 51]}}, "conductivity_over_relaxation_time_1e18_per_ohm_m_s": {"300 K": [48, 47, 43, 71], "600 K": [50, 50, 47, 71], "900 K": [55, 55, 53, 73]}, "conductivity_over_relaxation_time_by_axis_1e18_per_ohm_m_s": {"a": {"300 K": [42, 42, 38, 61], "600 K": [44, 43, 40, 62], "900 K": [48, 48, 46, 65]}, "c": {"300 K": [58, 58, 53, 93], "600 K": [63, 63, 59, 89], "900 K": [71, 71, 68, 88]}}, "undoped_seebeck_coefficient_microvolt_per_K": {"300 K": -35, "600 K": -44, "900 K": -35}, "undoped_seebeck_coefficient_with_scattering_by_density_of_states_microvolt_per_K": {"300 K": 11, "600 K": 12, "900 K": 10}, "undoped_seebeck_coefficient_by_axis_microvolt_per_K": {"a": {"300 K": -37, "600 K": -46, "900 K": -34}, "c": {"300 K": -32, "600 K": -41, "900 K": -37}}, "undoped_conductivity_over_relaxation_time_1e18_per_ohm_m_s": {"300 K": 48, "600 K": 50, "900 K": 56}, "undoped_conductivity_over_relaxation_time_by_axis_1e18_per_ohm_m_s": {"a": {"300 K": 42, "600 K": 44, "900 K": 48}, "c": {"300 K": 58, "600 K": 63, "900 K": 71}}, "undoped_carriers_of_each_sign_per_cm3": {"300 K": 2.7e+20, "600 K": 3e+20, "900 K": 3.6e+20}, "fermi_level_below_the_valence_band_top_eV": {"300 K": [0.79, 0.79, 0.81, 1.08], "600 K": [0.8, 0.8, 0.83, 1.07], "900 K": [0.82, 0.82, 0.84, 1.05]}, "conductivity_mass_in_electron_masses": {"300 K": [0.26, 0.26, 0.28, 0.4], "600 K": [0.28, 0.28, 0.29, 0.4], "900 K": [0.3, 0.3, 0.32, 0.41]}, "seebeck_mass_in_electron_masses": {"300 K": [0.081, 0.082, 0.093, 1.3], "600 K": [0.18, 0.18, 0.22, 1.1], "900 K": [0.31, 0.31, 0.35, 0.92]}, "highest_power_factor_over_relaxation_time_1e10_W_per_m_K2_s": {"300 K": 10, "600 K": 26, "900 K": 32}, "doping_at_that_power_factor_per_cm3": {"300 K": 1e+21, "600 K": 1e+21, "900 K": 1e+21}, "seebeck_coefficient_at_that_power_factor_microvolt_per_K": {"300 K": 38, "600 K": 60, "900 K": 66}, "overlap_of_these_bands_eV": 0.92}, "structure": {"cell": {"a": 7.673, "c": 4.136}, "sites": [["La", "2c", "1/3", "2/3", 0], ["Zn", "3f", 0.1873, 0, 0], ["Zn", "3g", 0.7111, 0, 0.5], ["Ge", "3g", 0.377, 0, 0.5]], "relaxed_in": "r²SCAN", "starting_structure": "a measured one from the Crystallography Open Database"}, "ground_state": {"method": "r²SCAN", "program": "dft", "energy_above_hull_meV_per_atom": 0, "magnetic_order": "none"}, "notes_on_the_results": {"notes": ["The bands are r²SCAN's, corrected by a fit to HSE06's own levels at 63 k-points. Near the edges the fit misses a point that is left out of it by about 22 meV, on average.", "The bands have an overlap of 0.92 eV, against an overlap of 0.62 eV in r²SCAN with spin–orbit coupling. A narrow gap or an overlap can change much with the method, and these results with it. HSE06 was made self-consistent on a thin k-mesh, which can widen a narrow gap by about 0.05 eV. HSE06 places f bands only roughly, so these results would be unreliable if the narrow f bands of La lay near a band edge, which this calculation doesn't tell.", "Within 0.3 eV of their top, the valence bands have maxima at Γ (one valley).", "If the real crystal has a gap, even HSE06 may leave it too narrow or closed, since the structure was relaxed without one, which can move the bonds that set it.", "The undoped crystal's own electrons and holes change the coefficient by 10 μV/K or more up to 10²⁰ per cm³ at 300 K, up to 10²⁰ at 600 K and up to 10²¹ at 900 K, and the second set's often at heavier doping and lower temperature too. Those values, of which some even have their sign reversed, hang on the overlap, and on giving electrons and holes the same relaxation time.", "The undoped values hang on the overlap, and the coefficient above all on the assumption that electrons and holes have the same relaxation time. At 300, 600 and 900 K the two sets disagree even in its sign, so the bands alone don't settle it.", "The highest power factor is sought among the dopings of 10¹⁷ to 10²¹ per cm³ that give the coefficient the carriers' own sign, and leave the Fermi level within 0.5 eV of the overlap. At 300, 600 and 900 K it is still rising at one of those limits. At 300, 600 and 900 K its coefficient is under 100 μV/K in size, so the carriers' own conduction of heat would leave a poor thermoelectric."]}, "run_times": {"this_property": ["r²SCAN+SOC single point with band energies, 12 runs (11 atoms, 360 k-points): from 27 s (bands at 9 k-points) to 70 s (bands at 86 k-points) on 16 vCPUs (AMD EPYC), summing to 11 min.", "Gaussian-process model of a hybrid's correction to the bands, 5 runs: 2 to 3 s each on 4 vCPUs (Intel Xeon), summing to 13 s.", "HSE06+SOC single point with band energies, 5 runs (11 atoms, 36 k-points, light settings): from 12 min (bands at 9 k-points) to 16 min (bands at 12 k-points) on 16 vCPUs (AMD EPYC), summing to 69 min.", "BoltzTraP2, band interpolation and Boltzmann transport (11 atoms, 20 bands, 647 irreducible k-points): 23 s on 4 vCPUs (Intel Xeon).", "BoltzTraP2, band interpolation and search for valleys (11 atoms, 20 bands, 647 irreducible k-points): 16 s on 4 vCPUs (Intel Xeon).", "Together these used 21 vCPU-hours."]}}